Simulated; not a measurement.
{"formula": "Sc12Cr5C15", "space_group": "P-62m", "property": "electric field gradients and quadrupole couplings", "method": {"name": "r²SCAN", "program": "dft", "known_error": "In our tests on 74 crystals, none a known magnet or with a U, 83 quadrupole couplings lay typically 10% from the measured ones, but small ones can be far off, and in four salts with nearly degenerate d orbitals Fe's Mössbauer splittings were mostly 1.6 to 3 times too large."}, "notes": ["The gradients are for atoms at rest. Vzz is the tensor's principal value of largest size. A coupling is the size of eQVzz/h, for the isotope's tabulated quadrupole moment Q (Stone, IAEA, INDC(NDS)-0833, 2021). A site's number counts its element's sites in the structure's order.", "The remaining notes are on the crystal's structure and ground state.", "r²SCAN puts the magnetic metals Cr, Fe and Co too low in energy beside many of their compounds, so one that has been made can seem unstable, most of all where that element is among its competing phases.", "r²SCAN can give a metal moments that are too large, or that the real one lacks, and can choose the wrong order."], "caution": "The crystal's structure or ground state is in some doubt; see the notes after the results.", "structure": {"cell": {"a": 10.076, "c": 4.693}, "sites": [["Sc", "3f", 0.213, 0, 0], ["Sc", "3f", 0.5654, 0, 0], ["Sc", "6k", 0.1851, 0.4541, 0.5], ["Cr", "2c", "1/3", "2/3", 0], ["Cr", "3g", 0.8527, 0, 0.5], ["C", "3g", 0.2141, 0, 0.5], ["C", "3g", 0.5368, 0, 0.5], ["C", "3g", 0.6691, 0, 0.5], ["C", "6j", 0.1918, 0.4676, 0]], "relaxed_in": "r²SCAN", "starting_structure": "a guess, made by putting other elements into a known structure and scaling its cell"}, "values": {"sites": {"Sc1": {"Vzz_1e21_V_per_m2": -3.24, "asymmetry": 0.19, "Vzz_axis": "along c (towards a neighbouring C)", "isotope": "45Sc", "quadrupole_coupling_size_MHz": 17.2, "highest_NQR_line_MHz": 3.68}, "Sc2": {"Vzz_1e21_V_per_m2": 2.3, "asymmetry": 0.61, "Vzz_axis": "at right angles to c", "isotope": "45Sc", "quadrupole_coupling_size_MHz": 12.2, "highest_NQR_line_MHz": 2.52}, "Sc3": {"Vzz_1e21_V_per_m2": 2.76, "asymmetry": 0.21, "Vzz_axis": "at right angles to c", "isotope": "45Sc", "quadrupole_coupling_size_MHz": 14.7, "highest_NQR_line_MHz": 3.14}, "Cr1": {"Vzz_1e21_V_per_m2": 12.6, "asymmetry": 0.01, "isotope": "53Cr", "quadrupole_coupling_size_MHz": 45.7, "highest_NQR_line_MHz": 22.8}, "Cr2": {"Vzz_1e21_V_per_m2": 15.5, "asymmetry": 0.19, "isotope": "53Cr", "quadrupole_coupling_size_MHz": 56.2, "highest_NQR_line_MHz": 28.3}, "C1": {"Vzz_1e21_V_per_m2": 1.76, "asymmetry": 0.44}, "C2": {"Vzz_1e21_V_per_m2": -3.17, "asymmetry": 0.7}, "C3": {"Vzz_1e21_V_per_m2": -4.29, "asymmetry": 0.35}, "C4": {"Vzz_1e21_V_per_m2": -2.72, "asymmetry": 0.07}}}, "ground_state": {"method": "r²SCAN", "program": "dft", "energy_above_hull_meV_per_atom": 102, "magnetic_order": "ferromagnetic"}, "notes_on_the_results": {"notes": ["At Cr1, Cr2, C1, C2, C3 and C4, a coarser mesh of k-points may change the gradient by up to a quarter, or by 0.04 × 10²¹ V/m² where it is small.", "The gradients are those of the magnetic state, whose order, uneven filling of the orbitals or slight distortion can give a site a gradient or an asymmetry that the structure's symmetry forbids. Where it makes a site's atoms differ, the largest is given. Vzz runs from −3.24 to −2.71 at Sc1, from +2.18 to +2.30 at Sc2, from +2.60 to +2.76 at Sc3, from +14.1 to +15.5 at Cr2, from +1.65 to +1.76 at C1, from −3.17 to −3.06 at C2 and from −4.29 to −4.14 at C3. An NQR line leaves out the hyperfine field of that order, which would split it.", "The remaining notes are on the crystal's structure and ground state.", "In its magnetic order, a distortion shifts atoms by up to 0.03 Å, which is averaged out in the structure that is given."]}, "run_times": {"this_property": ["r²SCAN single point with electric field gradients, 2 runs (32 atoms, spin-polarised): 2.2 min (275 k-points) and 4.8 min (128 k-points) on 16 vCPUs."]}}